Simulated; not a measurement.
{"formula": "Ag2MgFeF7", "space_group": "Imma", "property": "band gap", "method": {"name": "HSE06, without phonons or spin–orbit coupling", "program": "dft", "known_error": "In our tests on 44 magnetic insulators of 3d metals, HSE06 missed the measured gap, mostly an edge of absorption, by 0.7 eV on average, and was usually too wide."}, "notes": ["HSE06's band edges were sought on its k-mesh, at points where the ground state's bands lie at or near their edges, and where its own levels pointed to a narrower gap. So a place that symmetry doesn't fix is usually taken from those bands, and is only rough.", "Excitations within a partly filled d shell can absorb light far below this gap.", "Coordinates of k are in the reciprocal axes of the conventional cell.", "The remaining notes are on the crystal's structure and ground state.", "r²SCAN+U can choose the wrong magnetic order, or give one to a crystal that really has none."], "values": {"band_gap_eV": 3.51, "gap_type": "indirect", "valence_top_at": "near k = (0.5, 0, 0)", "conduction_bottom_at": "Γ", "least_direct_gap_eV": 3.55, "least_direct_gap_at": "zone-boundary point k = (0.5, 0, 0.5)", "sizes_of_the_largest_moments_within_atomic_spheres_μB": {"Fe": 4.12}}, "structure": {"cell": {"a": 7.309, "b": 10.3, "c": 7.69}, "sites": [["Ag", "4a", 0, 0, 0], ["Ag", "4c", 0.25, 0.25, 0.25], ["Mg", "4d", 0.25, 0.25, 0.75], ["Fe", "4b", 0, 0, 0.5], ["F", "4e", 0, 0.25, 0.8387], ["F", "8h", 0, 0.0943, 0.2784], ["F", "16j", 0.1928, 0.1155, 0.5734]], "relaxed_in": "r²SCAN+U (U = 2.5 eV on Fe)", "starting_structure": "a guess, made by putting other elements into another crystal's structure, and relaxing or resizing it with learned potentials"}, "ground_state": {"method": "r²SCAN+U", "program": "dft", "energy_above_hull_meV_per_atom": 2, "band_gap_eV": 2.04, "magnetic_order": "antiferromagnetic"}, "run_times": {"this_property": ["HSE06 single point with band energies (22 atoms, 3×3×3 k-mesh, bands at 7 k-points, spin-polarised): 64 s on 16 vCPUs (AMD EPYC)."]}}